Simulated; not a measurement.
{"material": "amorphous Sn₂₈Zn₂₇In₂₃Mg₂₂ oxide", "family": "amorphous oxide semiconductors", "design": {"base": "Zn", "second": "Sn", "second_percent": 28, "third": "In", "third_percent": 23, "fourth": "Mg", "fourth_percent": 22}, "nominal_atomic_percent": {"In": 9.6, "Mg": 9.19, "O": 58.25, "Sn": 11.69, "Zn": 11.27}, "method": "One cell of this glass, which learned potentials quenched from the melt and DFT then relaxed. One cell's values scatter about the glass's. Springs kept the hot anions from pairing. So fast a quench leaves more disorder than a real glass has, and the composition may really crystallise or unmix. VASP then calculated the cells in r²SCAN+rVV10 at one k-point, without spin. A cell counts as relaxed if no force is over 0.15 eV/Å. A learned potential proposes how the ions follow a strain or a field, and directions in which it slides are pinned. That can leave one cell's modulus a fifth too high. The moduli are Voigt's averages, an upper bound. Neighbours are counted within 1.32 times the cation's usual distance to its three nearest anions, and their means are over the cations. The mean bond length averages each kind of bond's median. The formation energy is from the elements' crystals and molecules, whose runs had their own cutoff and k-meshes, with no correction. The electrons' responses are plain r²SCAN's. ε∞ is from our DFT code, by perturbation theory on a 3×3×3 mesh, with the cells as VASP had relaxed them. The ions' part of κ is VASP's, with Born charges from a finite field at one k-point. The spectrum is VASP's, of independent electrons on a 3×3×3 mesh, with the empty bands raised by HSE06's shift. Tauc's line is fitted where α is 30,000 to 200,000 per cm, and no gap is given where it ends well below the cells' lowest transitions. The index is at 633 nm, from our DFT code's ε∞, with that spectrum's dispersion.", "check_against_measurements": {"summary": "Against measurements on dense films and bulk glasses of oxides and oxynitrides, this method's mean error, and its root-mean-square error in a change, were: density 1% low and 5% (45 cases); Young's modulus 18% low and 21% (29 cases); index 1% high and 3% (34 cases); dielectric constant κ 3% low and 37% (76 cases); Tauc gap 13% low and 23% (31 cases, and 1 with no value). Over amorphous materials of all sorts, they were 1% high and 2% for 50 bond lengths, and 1% high and 13% for 53 coordination numbers. No formation energy or thermal conductivity was compared. Those cases had ε∞ from VASP's finite field at one k-point, so the index and κ with our DFT code's ε∞ haven't been compared with measurements.", "properties": {"density": {"bar": "met", "least_change_taken_as_resolved": "12%"}, "Young's modulus": {"bar": "missed, with an error in a change of 21% (23% among films), against a bar of 11% and 64% for predicting no change", "least_change_taken_as_resolved": "26%"}, "refractive index": {"bar": "missed, with an error in a change of 4.1% among films, against a bar of 3.5% and 19% for predicting no change", "least_change_taken_as_resolved": "7%"}, "dielectric constant κ": {"bar": "missed, with an error in a change of 37% (45% among films), against a bar of 15% and 90% for predicting no change", "least_change_taken_as_resolved": "57%"}, "mean bond length": {"bar": "missed, with an error in a change of 2.7% among films, against a bar of 2% and 22% for predicting no change", "least_change_taken_as_resolved": "4%"}, "mean coordination number": {"bar": "missed, with an error in a change of 13% (15% among films), against a bar of 10% and 69% for predicting no change", "least_change_taken_as_resolved": "17%"}}}, "atoms_in_the_cell": {"In": 10, "Mg": 10, "O": 60, "Sn": 12, "Zn": 11}, "density_g_per_cm3": 6.131, "youngs_modulus_gpa": 121.045, "mean_coordination": 5.395, "mean_bond_length_angstrom": 2.079, "formation_energy_ev_per_atom": -1.968, "static_dielectric_constant": 16.734, "refractive_index": 2.094, "bulk_modulus_gpa": 112.379, "shear_modulus_gpa": 45.834, "electronic_dielectric_constant": 4.187, "hse06_gap_between_levels_at_gamma_ev": 2.568, "failures": [], "structure_from_the_learned_potential": {"cubic_cell_side_angstrom": 10.693, "positions_angstrom": {"In": [[2.593, 8.018, 8.964], [5.582, 4.755, 1.312], [6.234, 0.575, 5.663], [8.432, 0.343, 8.914], [3.965, 0.605, 8.232], [3.092, 9.429, 5.022], [0.642, 6.477, 7.223], [0.365, 2.71, 8.914], [8.797, 3.398, 4.049], [0.534, 6.371, 4.017]], "Mg": [[10.54, 8.566, 10.23], [2.739, 9.302, 1.812], [5.758, 2.7, 3.361], [5.819, 9.778, 3.059], [7.523, 8.738, 0.757], [10.594, 8.798, 2.37], [5.029, 7.153, 3.36], [6.615, 2.633, 8.073], [2.815, 2.514, 0.642], [3.205, 4.399, 3.588]], "O": [[1.534, 7.638, 2.606], [2.23, 3.004, 7.783], [4.56, 7.628, 8.308], [0.821, 9.663, 0.796], [2.475, 4.457, 0.067], [3.978, 3.071, 2.288], [6.67, 7.527, 10.135], [1.867, 0.343, 5.885], [10.367, 2.315, 5.038], [0.691, 6.756, 0.011], [6.593, 7.871, 2.316], [6.636, 5.111, 3.181], [6.402, 2.73, 1.36], [6.962, 1.652, 9.787], [1.831, 8.197, 6.197], [10.225, 3.987, 10.66], [6.791, 10.559, 1.506], [9.146, 7.507, 1.255], [7.847, 5.029, 0.764], [9.211, 6.454, 8.899], [8.042, 3.743, 8.849], [4.761, 6.829, 5.382], [5.087, 4.866, 10.026], [7.447, 8.855, 7.105], [2.396, 10.064, 8.554], [7.698, 1.17, 7.129], [8.757, 9.325, 9.933], [1.693, 5.403, 5.489], [9.566, 6.647, 6.223], [4.681, 9.93, 6.364], [2.581, 2.78, 4.695], [7.318, 6.977, 4.779], [9.427, 1.434, 10.454], [2.361, 6.003, 8.286], [0.464, 8.341, 8.41], [7.33, 9.861, 4.436], [10.385, 0.832, 7.948], [10.534, 4.248, 7.447], [5.122, 1.849, 7.037], [9.939, 0.001, 2.693], [9.97, 9.947, 5.801], [1.482, 4.961, 2.621], [4.153, 2.247, 9.785], [4.934, 0.89, 3.923], [1.376, 2.082, 2.185], [4.018, 5.861, 2.286], [1.385, 1.66, 10.318], [4.134, 8.847, 3.299], [7.376, 1.889, 4.159], [1.992, 10.431, 3.378], [9.231, 2.651, 2.07], [4.496, 4.584, 7.316], [5.186, 10.305, 9.683], [3.27, 7.908, 0.299], [9.544, 5.229, 3.288], [3.741, 0.529, 1.375], [6.868, 6.037, 7.316], [4.949, 3.988, 4.719], [7.814, 4.102, 5.839], [9.615, 7.887, 3.804]], "Sn": [[8.065, 6.602, 2.897], [6.215, 5.353, 5.453], [0.874, 9.929, 7.182], [8.666, 5.069, 7.443], [9.56, 5.869, 0.06], [3.107, 1.428, 3.215], [8.556, 8.483, 5.457], [3.439, 4.181, 9.002], [2.292, 6.228, 1.196], [0.201, 0.86, 1.043], [5.484, 1.059, 0.38], [8.208, 3.026, 0.241]], "Zn": [[8.11, 0.549, 2.94], [0.437, 0.531, 4.354], [9.367, 1.233, 6.253], [0.228, 3.711, 1.91], [3.379, 6.093, 6.522], [7.938, 7.957, 8.708], [3.906, 3.037, 6.136], [5.825, 6.169, 8.915], [1.136, 3.416, 5.957], [5.565, 8.256, 6.768], [5.023, 8.469, 10.137]]}}, "structure_relaxed_by_dft": {"cubic_cell_side_angstrom": 10.678, "positions_angstrom": {"In": [[2.584, 8.005, 8.967], [5.574, 4.738, 1.312], [6.223, 0.574, 5.657], [8.408, 0.341, 8.902], [3.937, 0.616, 8.218], [3.089, 9.41, 5.007], [0.63, 6.456, 7.237], [0.372, 2.698, 8.89], [8.759, 3.411, 4.037], [0.542, 6.369, 4.025]], "Mg": [[10.521, 8.548, 10.218], [2.735, 9.29, 1.799], [5.754, 2.701, 3.362], [5.819, 9.759, 3.053], [7.521, 8.727, 0.76], [10.594, 8.792, 2.384], [5.013, 7.151, 3.357], [6.598, 2.635, 8.06], [2.814, 2.513, 0.637], [3.203, 4.389, 3.577]], "O": [[1.542, 7.628, 2.607], [2.246, 2.986, 7.76], [4.545, 7.623, 8.306], [0.828, 9.636, 0.796], [2.478, 4.454, 0.066], [3.982, 3.067, 2.279], [6.667, 7.512, 10.13], [1.866, 0.346, 5.878], [10.337, 2.317, 5.017], [0.705, 6.744, 0.005], [6.582, 7.852, 2.309], [6.664, 5.054, 3.185], [6.396, 2.718, 1.365], [6.95, 1.661, 9.77], [1.824, 8.168, 6.169], [10.221, 3.973, 10.642], [6.784, 10.535, 1.5], [9.143, 7.492, 1.253], [7.831, 5.025, 0.748], [9.211, 6.438, 8.885], [8.039, 3.734, 8.834], [4.744, 6.841, 5.37], [5.085, 4.854, 10.013], [7.441, 8.862, 7.102], [2.388, 10.041, 8.531], [7.676, 1.174, 7.12], [8.745, 9.309, 9.923], [1.68, 5.392, 5.498], [9.543, 6.641, 6.221], [4.667, 9.922, 6.349], [2.571, 2.775, 4.676], [7.298, 6.959, 4.769], [9.409, 1.419, 10.447], [2.362, 5.988, 8.283], [0.454, 8.325, 8.397], [7.315, 9.839, 4.426], [10.366, 0.832, 7.934], [10.521, 4.236, 7.439], [5.109, 1.852, 7.026], [9.923, 10.676, 2.683], [9.948, 9.933, 5.791], [1.49, 4.957, 2.626], [4.146, 2.25, 9.768], [4.93, 0.884, 3.913], [1.377, 2.078, 2.172], [4.026, 5.85, 2.288], [1.395, 1.648, 10.291], [4.13, 8.843, 3.281], [7.363, 1.884, 4.168], [1.981, 10.407, 3.365], [9.206, 2.654, 2.074], [4.505, 4.592, 7.295], [5.177, 10.301, 9.655], [3.274, 7.895, 0.306], [9.547, 5.221, 3.282], [3.733, 0.531, 1.364], [6.863, 6.05, 7.315], [4.932, 3.99, 4.708], [7.791, 4.096, 5.841], [9.604, 7.872, 3.8]], "Sn": [[8.055, 6.582, 2.889], [6.186, 5.348, 5.47], [0.862, 9.913, 7.168], [8.649, 5.059, 7.432], [9.557, 5.854, 0.062], [3.102, 1.421, 3.206], [8.538, 8.463, 5.448], [3.439, 4.179, 8.982], [2.297, 6.219, 1.198], [0.208, 0.851, 1.033], [5.475, 1.062, 0.375], [8.198, 3.019, 0.246]], "Zn": [[8.101, 0.558, 2.932], [0.436, 0.543, 4.342], [9.341, 1.234, 6.236], [0.228, 3.709, 1.92], [3.361, 6.112, 6.509], [7.929, 7.941, 8.692], [3.881, 3.031, 6.126], [5.813, 6.167, 8.913], [1.126, 3.406, 5.937], [5.555, 8.255, 6.773], [5.026, 8.471, 10.131]]}}, "run_times": ["r²SCAN response to a field in our DFT code, 4 runs (101 to 105 atoms): 28 to 34 s each on one H100."]}